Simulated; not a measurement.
{"formula": "Na2PdO3", "space_group": "C2/m", "property": "large polarons", "method": {"name": "r²SCAN, by Fröhlich's model and Feynman's solution of it, from the band masses, the Born charges and the vibrations at Γ", "program": "dft", "known_error": "In our tests on six simple semiconductors and halides, the electrons' coupling lay within 20% of the value that follows from measurements in five (listed by Devreese, arXiv:cond-mat/0004497) and was half of it in CuCl (whose measured phonon we took from memory), and holes, edges of d or f bands and compounds of Pb, Bi or Po weren't tested."}, "notes": ["Masses are in electron masses, at the polar phonons' energy from each band edge, and α is the Fröhlich coupling. The model leaves out short-range forces, which can trap a carrier whatever its α.", "Here k is in the reciprocal vectors of the cell that is given.", "The remaining notes are on the crystal's structure and ground state.", "In our tests on compounds of Rh, Ir, Pd, Pt or Au with oxygen or a halogen, the gap in r²SCAN was typically 30 to 50% narrower than HSE06's, which may itself be too wide."], "caution": "Some of these results are doubtful; see the notes after them.", "structure": {"cell": {"a": 5.374, "b": 9.307, "c": 5.589, "beta": 108.99}, "sites": [["Na", "2a", 0, 0, 0], ["Na", "2d", 0, 0.5, 0.5], ["Na", "4g", 0, 0.3411, 0], ["Pd", "4h", 0, 0.167, 0.5], ["O", "4i", 0.2089, 0, 0.7098], ["O", "8j", 0.2478, 0.1817, 0.2905]], "relaxed_in": "r²SCAN", "starting_structure": "a calculated one from the Open Quantum Materials Database"}, "values": {"electron_frohlich_coupling": 1.84, "electron_polaron_binding_meV": 93, "electron_polaron_mass_m_e": 2.2, "hole_frohlich_coupling": null, "hole_polaron_binding_meV": null, "hole_polaron_mass_m_e": null, "mean_longitudinal_polar_phonon_meV": 50}, "ground_state": {"method": "r²SCAN", "program": "dft", "energy_above_hull_meV_per_atom": 0, "magnetic_order": "none"}, "notes_on_the_results": {"notes": ["ε∞ is 5.57 and ε₀ is 10.4, and 1/ε∞ − 1/ε₀, as a mean over directions, is 0.0862. The longitudinal polar modes that screen most lie between 23 and 74 meV. One mean stands for them only roughly.", "Electrons, at a point near k = (0.22, 1, 0.34): the conductivity mass is 1.5, and α uses ⟨√m⟩² = 1.6. Summed over the polar modes, α is 1.84, and with a mean phonon of 50 meV the length √(ħ/2mω) is 7.0 Å. The polaron is bound by 93.4 meV, and its mass is 2.2.", "Holes, at the zone-boundary point k = (0, 1, 0): the conductivity mass is 2.1, and α uses ⟨√m⟩² = 2.3. Summed over the polar modes, α is 2.29, and with a mean phonon of 49 meV the length √(ħ/2mω) is 5.8 Å. The polaron is bound by 117 meV, and its mass is 3.4. By direction and band, the masses run from about 1.3 to 4.7 or more, so one mass stands for them only roughly. So heavy a carrier, with so short a length, may really be a small polaron, which this model doesn't describe. None of these numbers for the holes counts as a value, since in r²SCAN another valley at the zone-boundary point k = (0.5, 0.5, 0), or a flat stretch of the band, lies within 0.05 eV of their edge, and the model leaves that out.", "With so narrow a calculated gap, ε∞ and a light band's mass can be far off, and the polarons' values with them."]}, "run_times": {"this_property": ["r²SCAN DFPT Γ-point phonons, permittivity and Born charges with their ground state (12 atoms, 5×5×5 k-mesh, further k-points of its own for the field's response): 27 s on 16 vCPUs (AMD EPYC).", "r²SCAN single point with band energies (12 atoms, 84 k-points, bands at 197 k-points): 8 s on 16 vCPUs (AMD EPYC).", "r²SCAN single point with band energies, 5 runs (12 atoms, 84 k-points): from 8 s (bands at 1 k-point) to 15 s (bands at 105 k-points) on 4 vCPUs (AMD EPYC), summing to 50 s.", "Together these used 13 vCPU-minutes."]}}